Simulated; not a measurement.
{"formula": "BaCa2Al2Ge2", "space_group": "Immm", "property": "relaxed structure and formation energy", "method": {"name": "r²SCAN", "program": "dft", "known_error": "On alloys and other crystals with few anions or none in our tests, it missed measured formation enthalpies by 0.05 eV per atom and volumes by 1.5% on average. Its competing phases and elements may have used any of our builds. Put on one zero, their energies agreed within 0.13 meV per atom in nine of ten, but about one magnetic run in fifty ended in another state."}, "notes": ["A learned potential took the relaxation's first steps, and DFT finished it. No distortion of lower symmetry was looked for, except any that an order of spins or orbitals brings, so the crystal may be unstable against one.", "The hull is built from a list of measured and predicted phases of these elements, in the same method. Most of those were relaxed by a learned potential and then loosely by DFT, which in a few left the potential's cell as it was.", "The states at the Fermi level are averaged over about 0.1 eV.", "The formation energy is relative to bcc Ba, fcc Ca, fcc Al and diamond Ge.", "Our list of phases has no other structure of this formula, so none was compared."], "values": {"formation_energy_eV_per_atom": -0.59, "energy_above_hull_meV_per_atom": 11, "cohesive_energy_eV_per_atom": 3.61, "band_gap_eV": 0.0, "states_at_fermi_level_per_eV_per_atom": 0.28, "unenhanced_sommerfeld_coefficient_mJ_per_K2_per_mol_of_atoms": 0.67, "density_g_per_cm3": 3.63, "volume_Å3_per_atom": 27.24, "magnetic_order": "none", "dimensions_of_bonding": 3, "is_polar": false, "nearest_neighbours_Å": {"Al–Ge": 2.55, "Ca–Ge": 3.07, "Ba–Al": 3.48}, "neighbours": {"Ba": "8 Al at 3.48 Å, 4 Ge at 3.67 Å, 4 Ca at 4.09 Å and 2 Ba at 4.22 Å", "Ca": "5 Ge (1 at 3.07 and 4 at 3.30 Å), 2 Al at 3.25 Å, 4 Ca at 3.97 Å and 2 Ba at 4.09 Å", "Al": "2 Ge at 2.55 Å, 1 Al at 2.67 Å, 2 Ca at 3.25 Å and 4 Ba at 3.48 Å", "Ge": "2 Al at 2.55 Å (112° apart), 5 Ca (1 at 3.07 and 4 at 3.30 Å) and 2 Ba at 3.67 Å"}, "lowest_mixture_of_other_formulas": [{"formula": "Ca3Al2Ge2", "space_group": "Immm", "share_of_atoms": 0.667, "formation_energy_eV_per_atom": -0.608, "structure_is_from": "the Materials Project"}, {"formula": "Ba3Al2Ge2", "space_group": "Immm", "share_of_atoms": 0.333, "formation_energy_eV_per_atom": -0.586, "structure_is_from": "the Materials Project"}], "energy_above_that_mixture_meV_per_atom": 11}, "structure": {"cell": {"a": 4.223, "b": 4.84, "c": 18.661}, "sites": [["Ba", "2a", 0, 0, 0], ["Ca", "4j", 0.5, 0, 0.1875], ["Al", "4i", 0, 0, 0.4285], ["Ge", "4j", 0.5, 0, 0.3522]], "relaxed_in": "r²SCAN", "before_relaxation": {"source": "a calculated one from the Open Quantum Materials Database", "space_group": "Immm", "cell": {"a": 4.235, "b": 4.813, "c": 18.789}, "sites": [["Ba", "2a", 0, 0, 0], ["Ca", "4j", 0.5, 0, 0.1873], ["Al", "4i", 0, 0, 0.4288], ["Ge", "4j", 0.5, 0, 0.3516]]}}, "notes_on_the_results": {"notes": ["No moments survive from a start with parallel spins.", "Its electrons could fill whole bands, but these overlap the next by at least 1.28 eV."]}, "run_times": {"relaxation_and_ground_state": ["The learned potential PET-MAD, first guess at the structure, which DFT may not use (7 atoms): 12 s on 4 vCPUs (AMD EPYC).", "r²SCAN single point, 4 runs (7 atoms): from 8 s (160 k-points, light settings) to 19 s (480 k-points) on 4 vCPUs (AMD EPYC), summing to 49 s.", "r²SCAN relaxation (7 atoms, 200 k-points, 5 steps): 8 s on 16 vCPUs (AMD EPYC).", "r²SCAN single point with band energies (7 atoms, 243 k-points, bands at 215 k-points): 8 s on 16 vCPUs (AMD EPYC).", "Together these used 8.3 vCPU-minutes."]}}